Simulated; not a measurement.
{"formula": "CsGaMo2O8", "space_group": "P-3m1", "property": "band gap", "method": {"name": "HSE06, without phonons or spin–orbit coupling, but for the values that name the coupling", "program": "dft"}, "structure": {"cell": {"a": 5.665, "c": 8.052}, "sites": [["Cs", "1a", 0, 0, 0], ["Ga", "1b", 0, 0, 0.5], ["Mo", "2d", "1/3", "2/3", 0.29], ["O", "2d", "1/3", "2/3", 0.0761], ["O", "6i", 0.1608, 0.8392, 0.3569]], "relaxed_in": "r²SCAN", "starting_structure": "a calculated one from the Open Quantum Materials Database"}, "values": {"band_gap_eV": 5.57, "gap_type": "indirect", "valence_top_at": "Γ", "conduction_bottom_at": "M", "least_direct_gap_eV": 5.63, "least_direct_gap_at": "M", "band_gap_with_spin_orbit_eV": 5.57}, "ground_state": {"method": "r²SCAN", "program": "dft", "energy_above_hull_meV_per_atom": 0, "band_gap_eV": 4.49, "magnetic_order": "none"}, "notes_on_the_results": {"notes": ["Spin–orbit coupling doesn't change the gap in r²SCAN on this structure, and so is taken not to change HSE06's."], "on_the_method": {"known_error": "In our tests on 35 oxides of early transition metals to which it gave over 4 eV, HSE06's gap was always wider than the measured one, mostly an edge of absorption, by 1.0 eV on average."}}, "run_times": {"this_property": ["HSE06 single point with band energies (12 atoms, 36 k-points, bands at 3 k-points): 9 s on 16 vCPUs (AMD EPYC).", "r²SCAN+SOC single point with band energies (12 atoms, 48 k-points, with a search for the band edges over many further k-points): 14 s on 16 vCPUs (Intel Xeon).", "Together these used 6.1 vCPU-minutes.", "Of these, the runs added for a study of the band edges with spin–orbit coupling (methods run: r²SCAN+SOC) used 3.7 vCPU-minutes.", "A calculation may also rest on runs that weren't added for it."]}}